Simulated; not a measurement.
{"formula": "Cs2Sn2O3", "space_group": "Pnma", "property": "relaxed structure and formation energy", "method": {"name": "r²SCAN+rVV10", "program": "dft", "known_error": "On compounds with a large volume per atom in our tests, it missed measured formation enthalpies by 0.06 eV per atom and volumes by 1.7% on average. Its competing phases and elements may have used any of our builds. Put on one zero, their energies agreed within 0.13 meV per atom in nine of ten, but about one magnetic run in fifty ended in another state."}, "notes": ["A learned potential took the relaxation's first steps, and DFT finished it. No distortion of lower symmetry was looked for, except any that an order of spins or orbitals brings, so the crystal may be unstable against one.", "The values with spin–orbit coupling rest on a further run, with no atom moved. All the others leave it out.", "The hull is built from a list of measured and predicted phases of these elements, in the same method. Most of those were relaxed by a learned potential and then loosely by DFT, which in a few left the potential's cell as it was.", "A label such as Cs1 counts that element's sites, in the structure's order.", "The formation energy is relative to bcc Cs, grey Sn and O₂ molecules.", "The gap in r²SCAN+rVV10 is typically 20 to 30% too narrow, by our tests."], "structure": {"cell": {"a": 13.623, "b": 6.087, "c": 8.839}, "sites": [["Cs", "4c", 0.0934, 0.25, 0.1662], ["Cs", "4c", 0.3701, 0.25, 0.9693], ["Sn", "4c", 0.1318, 0.25, 0.7221], ["Sn", "4c", 0.303, 0.25, 0.4226], ["O", "4c", 0.1587, 0.25, 0.4944], ["O", "8d", 0.2264, 0.5026, 0.7691]], "relaxed_in": "r²SCAN+rVV10", "before_relaxation": {"source": "a measured one from the Crystallography Open Database", "space_group": "Pnma", "cell": {"a": 13.708, "b": 6.098, "c": 8.921}, "sites": [["Cs", "4c", 0.0949, 0.25, 0.1631], ["Cs", "4c", 0.3703, 0.25, 0.9657], ["Sn", "4c", 0.1335, 0.25, 0.7177], ["Sn", "4c", 0.3053, 0.25, 0.4187], ["O", "4c", 0.16, 0.25, 0.4947], ["O", "8d", 0.2271, 0.5007, 0.7681]]}}, "values": {"formation_energy_eV_per_atom": -1.63, "energy_above_hull_meV_per_atom": 0, "cohesive_energy_eV_per_atom": 4.06, "band_gap_eV": 2.84, "gap_is_direct": false, "least_direct_gap_eV": 2.89, "density_g_per_cm3": 4.99, "volume_Å3_per_atom": 26.18, "magnetic_order": "none", "formation_energy_with_spin_orbit_eV_per_atom": -1.626, "band_gap_with_spin_orbit_eV": 2.84, "least_direct_gap_with_spin_orbit_eV": 2.89, "dimensions_of_bonding": 3, "is_polar": false, "nearest_neighbours_Å": {"Sn–O": 2.05, "Cs–O": 3.02}, "neighbours": {"Cs1": "3 O (2 at 3.02 and 1 at 3.03 Å) [CsO₃, with angles of 58 and 60°]", "Cs2": "7 O (6 at 3.05 to 3.32 and 1 at 3.95 Å) and 6 Sn at 3.78 to 3.95 Å", "Sn1": "3 O at 2.05 Å [SnO₃ trigonal pyramid]", "Sn2": "3 O at 2.07 Å [SnO₃ trigonal pyramid]", "O1": "2 Sn at 2.05 and 2.07 Å (118° apart) and 4 Cs (1 at 3.03, 2 at 3.08 and 1 at 3.95 Å)", "O2": "2 Sn at 2.05 and 2.07 Å (124° apart) and 3 Cs (1 at 3.02, 1 at 3.05 and 1 at 3.32 Å)"}, "shortest_distances_of_other_pairs_Å": {"Sn–Sn": 3.53, "Cs–Sn": 3.65}, "lowest_mixture_of_other_formulas": [{"formula": "Cs2SnO3", "space_group": "Cmcm", "share_of_atoms": 0.786, "formation_energy_eV_per_atom": -1.835, "structure_is_from": "the Materials Project"}, {"formula": "Cs4Sn23", "space_group": "Pm-3n", "share_of_atoms": 0.161, "formation_energy_eV_per_atom": -0.206, "structure_is_from": "the Materials Project"}, {"formula": "SnO2", "space_group": "P4_2/mnm", "share_of_atoms": 0.054, "formation_energy_eV_per_atom": -1.953, "structure_is_from": "the Materials Project"}], "energy_above_that_mixture_meV_per_atom": -51}, "measured": ["Measured at an unlisted temperature: a = 13.708 Å, b = 6.098 Å and c = 8.921 Å (Braun and Hoppe, Zeitschrift für anorganische und allgemeine Chemie 480, 81, 1981; COD 1534315). The relaxed volume is 1.7% smaller. In the measured cell, the relaxed fractional coordinates put every atom within 0.05 Å of its measured place.", "Measured: density 4.84 g/cm³ (orthorhombic).", "Measured: volume 26.63 Å³/atom (diffraction)."], "notes_on_the_results": {"notes": ["Through its 3 O, each Sn shares corners with 3 Sn (Sn–O–Sn 118 to 124°). That count leaves out Cs.", "Another structure of this formula, one built by analogy with a form of Cs₂Pb₂O₃, in space group I2_13, lies 4 meV per atom above the crystal, which counts as a tie, and its volume is about 4% smaller.", "No moments survive from a start with parallel spins.", "The band gap is indirect, from a point near k = (0, 0, 0.2) to a point near k = (0, 0.3, 0.32). The least direct gap lies at a point near k = (0, 0.25, 0.25). Here k is in the reciprocal axes of the conventional cell."]}, "run_times": {"relaxation_and_ground_state": ["The learned potential PET-MAD, first guess at the structure, which DFT may not use (28 atoms): 11 s on 4 vCPUs (Intel Xeon).", "r²SCAN+rVV10 single point, 2 runs (28 atoms): 18 s (48 k-points) and 21 s (12 k-points, spin-polarised) on 16 vCPUs (AMD EPYC).", "r²SCAN+rVV10 single point (28 atoms, 12 k-points): 27 s on 4 vCPUs (AMD EPYC).", "r²SCAN+rVV10 relaxation (28 atoms, 12 k-points, 6 steps): 20 s on 16 vCPUs (AMD EPYC).", "r²SCAN+rVV10 single point with band energies, 3 runs (28 atoms, 12 k-points): from 14 s (bands at 18 k-points) to 46 s (bands at 81 k-points) on 16 vCPUs (AMD EPYC), summing to 85 s.", "r²SCAN+rVV10+SOC single point with band energies (28 atoms, 12 k-points, bands at 16 k-points): 38 s on 16 vCPUs (AMD EPYC).", "Together these used 51 vCPU-minutes."]}}